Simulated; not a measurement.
{"step": "N2H4* → 2 NH2*", "covered_by": "NH*, 4 in the cell, or 4.0 a nm²", "face": "Rh(111)", "about": "Part of a network of reactions for the thermal atomic layer deposition of Rh on itself. The slab was cut from the crystal at rev-vdW-DF2's lattice (a = 3.811 Å), and is 6.6 Å thick, with its lowest 50% of atoms held. In rev-vdW-DF2's tests of this slab with Cl, CO and an adatom, a finer k-mesh than the energies' moved an energy of adsorption by up to 0.01 eV (0.6%), a wider cell (where the site was the same) by 0.04 eV (2.1%), and more held layers by 0.06 eV (3.0%), where the percentages are of those energies' mean size. The clean slab has no moment in rev-vdW-DF2, but r²SCAN+rVV10 has a magnetic state that is 3 meV an atom lower, which isn't used.", "method": "Plane-wave PAW DFT in our DFT code. rev-vdW-DF2 made the structures and vibrations, from starts that learned potentials proposed, and r²SCAN+rVV10, optB88-vdW and RPBE are single points on those structures. optB88-vdW is close kin to rev-vdW-DF2, so their agreement shows little. RPBE has no dispersion, so it binds large fragments too weakly, to the slab and to each other. A star marks what is adsorbed. Energies are electronic, with no zero-point energy unless they say so. PET-MAD ran with D3 dispersion. The slab is Rh64, with its lowest 32 atoms held, in a cell of 1.01 nm² by 22.5 Å, with a dipole correction. Its k-mesh is 2×2 shifted for structures and 3×3 shifted for energies, which are extrapolated from a Gaussian smearing of 0.2 eV. Each energy had a search for lower electronic states. rev-vdW-DF2's also tested for a magnet, and the other methods have spin only where it found one. In a bond or a structure the slab's atoms are marked (s) and the layer's (l), and z is from the slab's highest atom under the layer alone. Atoms count as bonded within 1.22 times the sum of their covalent radii plus 0.1 Å, and hollows of different stacking aren't told apart. Wavenumbers are with the slab held still, so by the reduced mass the stretch of a bond to one of its atoms is too low, by up to about half where that atom is much the lighter. The layer is held still too, so the stretch of a heavy atom's bond to one of its light atoms can be several times too low. The layer's copies are spectators, and whatever the equation names is added to them. Every structure has that same count, which stay whole on the slab but are arranged anew, and its energy is taken against the layer alone, as its own search arranged it, which needn't be the lowest way. What is added can squeeze the spectators into the rest of a small cell, which can cost more than on a wide face at this coverage. Only a metal atom that is added, bare or in a complex, may bond to spectators, and not if one of its ligands is their like. Any other bond to one counts as another species, and so as another step. Whether such a layer would form, or last at a process's temperature, isn't tested here. Each reactant and product is at its lowest found, in a cell of its own with the whole layer.", "the_layer_alone_in_rev-vdW-DF2": {"copies_by_their_bonds": {"N to 3 Rh": 4}}, "search": "The learned potential PET-MAD began 18 scans and 40 guesses with the bonds half made, tried tops in 64 further arrangements of the spectators, and refined the lowest. DFT tried 3 of its lowest paths, and a lower one may exist. Moves between sites, of the spectators too, are taken to be faster than the step.", "known_errors": ["Against 15 barriers of small molecules on Ru, Rh, Ir and NiAl, derived from measurements (three are those of functionals that match molecular beams, one of them RPBE), the mean absolute error was 0.41 eV (46% of the mean size) in rev-vdW-DF2, 0.50 (55%) in r²SCAN+rVV10, 0.35 (39%) in optB88-vdW and 0.16 (18%) in RPBE. On average rev-vdW-DF2 put the 7 from the gas 0.56 eV (77%) too low, the 5 splittings on the surface 0.29 eV (31%) too low and the 3 recombinations 0.28 eV (22%) too high. In rev-vdW-DF2, 29 differences between them of over 0.2 eV (0.87 on average) were 58% off, and 86% had the right sign. So rev-vdW-DF2 missed our pass mark (0.2 eV and 25%, with differences under 50% off and 85% right in sign). RPBE met it. Trends between faces are barely tested. No measured case had a halogen, a precursor or a large ligand, or was on Mo or a silicide.", "That check is of clean faces. Among spectators only two values were checked, water's binding among O on Ru and CO's barrier to burning among O on Rh (with 0.44 of a layer, against the measured 0.5), and the mean absolute error was 0.18 eV (20% of the mean size) in rev-vdW-DF2, 0.33 (37%) in r²SCAN+rVV10, 0.18 (21%) in optB88-vdW and 0.27 (30%) in RPBE. These are too few for a pass.", "A lower arrangement may exist. A fragment that is no step's reactant has seldom had such a start.", "Of 161 random states and tops on covered faces, a search twice as long from another seed found one lower by over 0.1 eV for 29 (18%), by 1.12 eV at most, and only a higher one for 25. It found one for 1 of the 2 that had none.", "In 14 random cases with no spin in the narrower cells, VASP's r²SCAN+rVV10 gave the saddles' heights over their two ends within 0.008 eV of this program's on average (1.0% of their mean size), and 0.04 eV at worst."], "outcome": "The top is a saddle that was converged on DFT's forces, with a negative curvature along its mode. DFT relaxations from its two sides gave the structures before and after it. Those could stop at 0.05 eV/Å, so either may be a shelf and no true minimum.", "top_above_the_reactants_eV": {"covered": {"rev-vdW-DF2": 0.43, "r²SCAN+rVV10": 0.49, "optB88-vdW": 0.43, "RPBE": 0.65, "range": "0.22 eV, 44% of their mean size (0.06 eV without RPBE)"}, "clean": {"rev-vdW-DF2": 0.39, "r²SCAN+rVV10": 0.49, "optB88-vdW": 0.33, "RPBE": 0.33}}, "top_above_the_free_molecule_eV": {"covered": {"rev-vdW-DF2": -0.78, "r²SCAN+rVV10": -0.91, "optB88-vdW": -0.79, "RPBE": 0.24, "range": "1.15 eV, 169% of their mean size (0.13 eV without RPBE)", "signs": "differ, but only by RPBE's"}, "clean": {"rev-vdW-DF2": -1.17, "r²SCAN+rVV10": -1.28, "optB88-vdW": -1.19, "RPBE": -0.27}}, "top_above_the_products_eV": {"covered": {"rev-vdW-DF2": 1.61, "r²SCAN+rVV10": 1.85, "optB88-vdW": 1.57, "RPBE": 1.52, "range": "0.33 eV, 20% of their mean size (0.28 eV without RPBE)"}, "clean": {"rev-vdW-DF2": 1.69, "r²SCAN+rVV10": 1.92, "optB88-vdW": 1.66, "RPBE": 1.59}}, "reaction_energy_eV": {"covered": {"rev-vdW-DF2": -1.18, "r²SCAN+rVV10": -1.35, "optB88-vdW": -1.14, "RPBE": -0.87, "range": "0.48 eV, 42% of their mean size (0.21 eV without RPBE)", "signs": "agree"}, "clean": {"rev-vdW-DF2": -1.3, "r²SCAN+rVV10": -1.44, "optB88-vdW": -1.33, "RPBE": -1.26}}, "rise_of_the_top_from_the_clean_face_eV": {"rev-vdW-DF2": 0.4, "r²SCAN+rVV10": 0.36, "optB88-vdW": 0.4, "RPBE": 0.5, "range": "0.14 eV, 34% of their mean size (0.04 eV without RPBE)", "signs": "agree"}, "rates": {"about": "By transition-state theory, at kT/h over the highest in free energy of the top and the two sides, with no tunnelling, diffusion or count of equivalent paths. Where two fragments meet, a constant is per site, and is to be multiplied by both coverages. The adsorbate's atoms vibrate harmonically on a rigid slab, with imaginary modes and those under 50 cm⁻¹ raised to that, which understates the entropy of what is loosely bound. They leave out the layer's own vibrations and the entropy of its arrangements.", "°C": [200, 300, 400], "forward": {"rev-vdW-DF2_zero_point_change_to_the_top_eV": -0.11, "rev-vdW-DF2_prefactor_over_the_top_at_300_°C_per_s": "1.2e+12", "log10_rate_constant_per_s": {"rev-vdW-DF2": [8.6, 9.2, 9.7], "r²SCAN+rVV10": [7.9, 8.7, 9.2], "optB88-vdW": [8.6, 9.2, 9.7], "RPBE": [6.3, 7.3, 8.1], "range": [2.3, 1.9, 1.6], "range_without_RPBE": [0.7, 0.5, 0.5]}}, "backward": {"rev-vdW-DF2_zero_point_change_to_the_top_eV": -0.03, "rev-vdW-DF2_prefactor_over_the_top_at_300_°C_per_s": "1.3e+13", "log10_rate_constant_per_s": {"rev-vdW-DF2": [-3.7, -0.8, 1.3], "r²SCAN+rVV10": [-6.3, -2.8, -0.4], "optB88-vdW": [-3.3, -0.4, 1.6], "RPBE": [-2.7, 0.1, 2.0], "range": [3.6, 2.9, 2.4], "range_without_RPBE": [3.0, 2.4, 2.0]}}, "from_the_gas": {"about": "Of an ideal gas that is trapped at every collision, and then either leaves or takes this step, on 15 sites a nm². It assumes a free way to where the path begins, which may be a ready hole in the layer, so the real chance may be orders of magnitude lower.", "collisions_per_site_and_s_at_10_Pa": [14000.0, 13000.0, 12000.0], "log10_chance_per_collision_if_the_way_in_is_free": {"rev-vdW-DF2": [0.0, 0.0, 0.0], "r²SCAN+rVV10": [0.0, 0.0, 0.0], "optB88-vdW": [0.0, 0.0, 0.0], "RPBE": [-6.6, -6.1, -5.7], "range": [6.6, 6.1, 5.7], "range_without_RPBE": [0.0, 0.0, 0.0]}}}, "in_rev-vdW-DF2": {"apart": {"N2H4*": "N to 1 Rh", "NH2*": "N to 2 Rh"}, "along_the_path": {"before": {"eV_against_the_top_on_the_structures_mesh": -0.35, "parting_N1–N4_Å": 1.47, "bonded": "N to 1 Rh (×2)"}, "top": {"eV_against_the_top_on_the_structures_mesh": 0.0, "parting_N1–N4_Å": 1.96, "bonded": "N to 1 Rh (×2)"}, "after": {"eV_against_the_top_on_the_structures_mesh": -0.94, "parting_N1–N4_Å": 4.08, "bonded": "N to 2 Rh; N to 1 Rh"}}, "at_the_top": {"bonds_to_the_slab_Å": {"N1–Rh(s)": [1.98], "N4–Rh(s)": [1.98]}, "own_bonds_Å": {"N1–H2": 1.03, "N1–H3": 1.03, "N4–H5": 1.03, "N4–H6": 1.03}, "bader_charge_e": -0.08, "bader_charges_e": {"N1": -0.77, "H2": 0.36, "H3": 0.36, "N4": -0.77, "H5": 0.36, "H6": 0.36}, "work_function_eV": {"the_layer_alone": 4.18, "with_it": 3.3}, "wavenumbers_cm-1": "280i 148 170 222 450 461 542 587 729 760 774 817 1404 1425 3298 3306 3428 3431", "to_the_nearest_spectators_Å": ["H3–N(l) 2.67", "H5–N(l) 2.74", "N4–N(l) 3.53"], "structure_Å": "N1 0.00 0.00 1.97; H2 -0.67 -0.58 2.49; H3 0.85 0.18 2.51; N4 -0.89 1.74 1.96; H5 -1.73 1.59 2.53; H6 -0.19 2.32 2.45; Rh(s) 0.16 -0.30 0.01; Rh(s) -1.08 2.02 0.00; N(l) 2.91 1.27 1.21; N(l) -3.84 0.49 1.17; N(l) -1.13 5.17 1.15"}}, "doubts": ["The barrier to getting through the layer from the gas has no estimate here, and may be what limits this step."], "run_times": ["a search for a fragment's layers with the learned potential PET-MAD (104 atoms): 1,187 s on 16 vCPUs (AMD EPYC).", "anneals by molecular dynamics, and relaxations with a learned potential, and not DFT (72 atoms): 93 s on one shared H100.", "relaxations with a learned potential, and not DFT (72 atoms): 1 s on one shared H100.", "rev-vdW-DF2 relaxation of a slab in our DFT code, 4 runs (72 atoms): 35 to 42 s each on 16 vCPUs (AMD EPYC).", "rev-vdW-DF2 single point on a slab in our DFT code, with a search for lower electronic states, 3 runs (72 to 78 atoms): 18 to 268 s each on 16 vCPUs (AMD EPYC).", "a search for a fragment's poses with the learned potential PET-MAD (70 atoms): 148 s on 16 vCPUs (AMD EPYC).", "a search for a step's saddles with the learned potential PET-MAD, 2 runs (70 to 78 atoms): 1,036 to 1,165 s each on 16 vCPUs (AMD EPYC, Intel Xeon).", "a search for a fragment's poses among spectators with the learned potential PET-MAD (78 atoms): 195 s on 16 vCPUs (AMD EPYC).", "rev-vdW-DF2 search for a saddle and its ends in our DFT code, with the learned potential PET-MAD choosing the steps (78 atoms): 699 s on 16 vCPUs (AMD EPYC).", "r²SCAN+rVV10 single point on a slab in our DFT code, with a search for lower electronic states, 2 runs (72 to 78 atoms): 89 to 302 s each on 16 vCPUs (AMD EPYC, Intel Xeon).", "optB88-vdW single point on a slab in our DFT code, with a search for lower electronic states, 2 runs (72 to 78 atoms): 37 to 51 s each on 16 vCPUs (AMD EPYC).", "RPBE single point on a slab in our DFT code, with a search for lower electronic states, 2 runs (72 to 78 atoms): 25 to 35 s each on 16 vCPUs (AMD EPYC).", "rev-vdW-DF2 force constants of an adsorbate by finite differences in our DFT code (78 atoms): 525 s on 16 vCPUs (AMD EPYC)."]}